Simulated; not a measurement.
{"formula": "Na3Li(SO4)2·6H2O", "space_group": "R3c", "property": "the elastic constants, and the bulk, shear and Young's moduli", "method": {"name": "small strains, starting from the crystal as relaxed in RPBE", "program": "our DFT code", "run_in": "RPBE", "as_run": ["Our DFT code strained the relaxed crystal, in RPBE."], "in_general": "The cell is strained slightly along each independent direction, its atoms are relaxed, and the elastic constants are read from the stresses, in the ground state's own method and magnetic order. The moduli are Hill's means for a dense polycrystal at 0 K. They say how a perfect crystal gives at first, and nothing of when it yields or breaks. Our DFT code, VASP or ABINIT gives the forces and stresses, and our own scripts fit the constants to them. Outside our DFT code they also relax the atoms, and they correct VASP's stress for its cutoff."}, "notes": ["Our DFT code strained the relaxed crystal, in RPBE."], "values": {"bulk_modulus_in_GPa": 22, "shear_modulus_in_GPa": 11, "Young's_modulus_in_GPa": 29}, "structure": {"cell": {"a": 8.772, "c": 31.54}, "sites": [["Na", "18b", 0.0235, 0.2691, 0], ["Li", "6a", 0, 0, 0.2558], ["H", "18b", -0.0111, 0.3169, 0.875], ["H", "18b", 0.0445, 0.4344, 0.4555], ["H", "18b", 0.1085, 0.3388, 0.4246], ["H", "18b", 0.1503, 0.4641, 0.2374], ["S", "6a", 0, 0, 0.1463], ["S", "6a", 0, 0, 0.4005], ["O", "6a", 0, 0, 0.1933], ["O", "6a", 0, 0, 0.448], ["O", "18b", 0.0662, 0.1847, 0.384], ["O", "18b", 0.1195, 0.4353, 0.2073], ["O", "18b", 0.1504, 0.4314, 0.4468], ["O", "18b", 0.193, 0.4894, 0.2964]], "relaxed_in": "RPBE", "starting_structure": "a calculated one from the Open Quantum Materials Database"}, "notes_on_the_results": {"notes": ["Elastic constants in GPa (atoms relaxed under strains of about 1%, x along a and y in the plane of a and b): C₁₁ = 38.5, C₁₂ = 16.7, C₁₃ = 12.3, C₃₃ = 42.3, C₄₄ = 10.5, C₁₄ = −0.6.", "A polycrystal, by Hill's mean: bulk modulus 22.4 GPa, shear modulus 11.5 GPa, Young's modulus 29.4 GPa, Poisson's ratio 0.28."]}, "run_times": {"this_calculation": ["Our DFT code, RPBE relaxation in a fixed cell for the elastic constants, 5 runs (64 atoms, 36 k-points): from 24 s (2 steps) to 75 s (6 steps) on 16 vCPUs, summing to 3.8 min."]}}